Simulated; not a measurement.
{"formula": "Cu2MgGeTe4", "space_group": "I-42m", "property": "point defect", "of": {"defect": "Sb on Ge's site"}, "method": {"name": "HSE06 supercell at one k-point, with the atoms held where r²SCAN+rVV10 left them after a search in PBEsol, and corrected for its size", "program": "VASP 6.6.1, with our DFT code for the band gap and the permittivities, our DFT code for the step to the valence-band top, and pydefect 0.10.1 for the correction", "known_error": "Twenty donors' levels were 0.13 eV from measured ones on average, but the eight deeper than 0.1 eV were 0.3 off and the worst 1.2. Any check of this hybrid's levels against measurement, here or in the notes, used r²SCAN's step from the supercell's highest filled level to the valence-band top. None was repeated with the hybrid's own step, which is used here. That step is calculated in our DFT code, and is taken to be the same in VASP."}, "notes": ["Charges from +1 to −1 were calculated, in a supercell of 48 atoms whose images lie 11.4 Å apart. There, at one mean-value k-point, away from Γ, VASP relaxed nine defect structures with PBEsol, and then, with r²SCAN+rVV10, the best at each charge that the defect held. A relaxation stops, often at its first step in the second functional, once it is predicted to gain under 4 meV more in the first or 8 meV in the second, and that gain is counted. One that runs out of steps may have up to 50 meV left. The size correction (after Kumagai and Oba) uses a static permittivity of 11.1 to 12.3 by axis, from our DFT code's perturbation theory with r²SCAN. That functional gives this crystal a direct gap of only 0.43 eV, so the permittivity is a rough one, from a coarse k-mesh that avoids the points of high symmetry.", "Only the nearest neighbours are listed, so longer bonds may be left out.", "The remaining notes are on the crystal's structure and ground state.", "The ground state's two gaps alone don't show whether spin–orbit coupling has inverted the bands.", "r²SCAN+rVV10 puts Cu's and Ag's filled d levels too high, so such a compound's gap is typically 0.6 to 1.1 eV too narrow, and can close.", "With spin–orbit coupling a gap in r²SCAN+rVV10 is usually too narrow, unless the bands are inverted, so it needn't be nearer the real one than the gap without."], "caution": "Some of these results are doubtful; see the notes after them.", "values": {"host_band_gap_eV": 0.88, "stable_charges": [1, 0], "transition_levels": [{"charges": "+1/0", "above_valence_band_eV": 0.46, "below_conduction_band_eV": 0.42}]}, "structure": {"cell": {"a": 6.142, "c": 11.887}, "sites": [["Cu", "4d", 0, 0.5, 0.25], ["Mg", "2a", 0, 0, 0], ["Ge", "2b", 0, 0, 0.5], ["Te", "8i", 0.2379, 0.2379, 0.3636]], "relaxed_in": "r²SCAN+rVV10", "starting_structure": "a calculated one from the Alexandria database"}, "ground_state": {"method": "r²SCAN+rVV10", "program": "our DFT code", "energy_above_hull_meV_per_atom": 31, "magnetic_order": "none"}, "notes_on_the_results": {"notes": ["VASP then ran HSE06 on three of the defect's structures and on the perfect cell, with the atoms held. Those are the states that were stable in r²SCAN or might become so, and the hybrid hasn't tested any other charge. The valence-band top is the perfect cell's highest level, moved by HSE06's own step from its k-point to the true top, and the gap of 0.9 eV is HSE06's by our DFT code. These values leave out spin–orbit coupling, which narrows the ground state's gap by 0.15 eV. The step from the perfect cell's highest filled level to the valence-band top is 0.20 eV, by two HSE06 runs in our DFT code on r²SCAN+rVV10's structures: the perfect supercell at its one k-point, and the crystal's own cell on a k-mesh. Having only one k-point shifts that level, usually downwards through the exact exchange, and counting the step from it cancels that error.", "As the Fermi level rises through the gap, the defect's charge goes from +1 to 0. (+1/0) lies 0.46 eV above the valence-band top and 0.42 eV below the conduction-band bottom. No negative state was found to be stable in the gap (though the crossing (0/−1) lies only 0.04 eV inside the conduction band).", "Counting from the valence-band top, the study from r²SCAN+rVV10's energies, in the same gap, has (+1/0) at 0.48 eV.", "At a charge of +1, it has 4 Te at 2.79 Å, where Ge had 4 Te at 2.63 Å. At a charge of 0, with one unpaired electron and 73% of the atoms' spin on four Te and one Sb, it has 4 Te at 2.85 Å, where Ge had 4 Te at 2.63 Å.", "Not every starting structure settled in the search for a distortion that traps an electron at a charge of +1, so a lower state at a charge of 0 may have been missed."]}, "run_times": {"this_property": ["Our DFT code, r²SCAN single point, 2 runs (8 atoms): 12 s (75 k-points) and 17 s (200 k-points) on 4 vCPUs (Intel Xeon 6975P-C).", "Our DFT code, r²SCAN single point with band energies, 3 runs (8 atoms): from 18 s (75 k-points, bands at 4 k-points) to 72 s (5×5×5 k-mesh, bands at 70 k-points) on 4 vCPUs, summing to 1.9 min.", "Our DFT code, HSE06 single point with band energies (8 atoms, 75 k-points, bands at 2 k-points): 58 s on 16 vCPUs (AMD EPYC).", "Our DFT code, HSE06 single point (8 atoms, 75 k-points): 30 s on 16 vCPUs (AMD EPYC).", "Our DFT code, r²SCAN DFPT permittivity and Born charges with their ground state (8 atoms, 32 k-points): 7.1 min on 4 vCPUs (Intel Xeon 6975P-C).", "Our DFT code, r²SCAN DFPT Γ-point phonons with their ground state (8 atoms, 32 k-points): 16 min on 4 vCPUs (AMD EPYC 9R45).", "pydefect, finite-size charge corrections, 11 runs: 2 to 6 s each on 4 vCPUs (AMD EPYC), summing to 31 s.", "Our DFT code, HSE06 single point of the perfect supercell for the step to the valence-band top (48 atoms, 1 k-point): 77 s on 16 vCPUs (Intel Xeon).", "Our DFT code, HSE06 single point with band edges for the step to the valence-band top (8 atoms, 125 k-points): 2.6 min on 16 vCPUs (Intel Xeon).", "Its runs, timed or not, include those on the perfect crystal, and the semilocal search for the defect's structures."]}}